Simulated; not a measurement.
{"formula": "Tb3CuSnS7", "space_group": "P6_3", "property": "Pockels effect", "method": {"name": "r²SCAN perturbation theory for χ⁽²⁾, the Raman tensors, the Born charges and the vibrations at Γ, in a clamped cell at 0 K and at low optical frequency", "program": "Our DFT code, with our own scripts for combining those by Veithen, Gonze and Ghosez's formula", "known_error": "In our tests on ten bulk crystals with gaps over 1.5 eV in r²SCAN, a main entry was typically 16% from the measured one and 0.6 to 1.3 times it, but three or four times off against films of AlN and GaN, and other entries were rougher."}, "notes": ["r is in Voigt's notation, with x along a and z along c. Symmetry gives the entries that aren't listed, and all change sign in the inverted crystal.", "Each largest value is over all polarisations of the light and directions of the field. The field's sense, which isn't given, is the one that makes r positive, and its parts' signs follow that.", "A field E changes the refractive index n by −n³rE/2.", "Copper's filled 3d levels lie too high in r²SCAN, which often makes the gap far too narrow, so the electrons' response may be several times too large.", "Where a cation has a lone pair, as Pb, Bi and Sn can, r²SCAN can greatly overstate the polar distortion, as it did in PbTiO₃ and Sn₂P₂S₆.", "The tests that give the known error had no compound of Tb.", "The values leave out spin–orbit coupling.", "The remaining notes are on the crystal's structure and ground state.", "Tb is calculated as trivalent, with its 4f electrons held in the core, so their moment and levels are left out. Its PAW file is pslibrary's, regenerated with an added f projector that was set by agreement with VASP.", "r²SCAN puts Cu's and Ag's filled d levels too high, so such a compound's gap is typically 0.6 to 1.1 eV too narrow, and can close.", "The ground state's values with spin–orbit coupling are our DFT code's without it, plus the changes that VASP finds in r²SCAN, since our DFT code can't add it with our PAW files that hold 4f electrons in the core."], "structure": {"cell": {"a": 9.756, "c": 6.251}, "sites": [["Tb", "6c", 0.1522, 0.3601, 0], ["Cu", "2a", 0, 0, 0.1122], ["Sn", "2b", "1/3", "2/3", 0.4342], ["S", "2b", "1/3", "2/3", 0.815], ["S", "6c", 0.0829, 0.5615, 0.2555], ["S", "6c", 0.1152, 0.2604, 0.5802]], "relaxed_in": "r²SCAN", "starting_structure": "a calculated one from the Materials Project"}, "values": {"largest_r_pm_per_V": 1.34, "largest_n3r_pm_per_V": 25.0, "largest_n3r_over_the_permittivity_along_the_field_pm_per_V": 1.72, "of_the_largest_r": {"light_polarised": "along c", "field": "along c", "electrons_part_pm_per_V": 0.44, "ions_part_pm_per_V": 0.9, "clamped_permittivity_along_the_field": 14.5, "vibrations_that_give_most": [{"frequency_cm-1": 195, "part_pm_per_V": -0.48, "kinetic_energy": "76% on S and 17% on Tb"}, {"frequency_cm-1": 118, "part_pm_per_V": 0.46, "kinetic_energy": "49% on Sn, 26% on S and 25% on Tb"}, {"frequency_cm-1": 348, "part_pm_per_V": 0.39, "kinetic_energy": "100% on S"}]}, "r_pm_per_V": {"r33": 1.34, "r51": -0.66, "r13": -0.38, "r41": -0.06}, "electrons_parts_pm_per_V": {"r33": 0.44, "r51": 0.24, "r13": 0.24, "r41": 0.0}, "ions_parts_pm_per_V": {"r33": 0.9, "r51": -0.9, "r13": -0.61, "r41": -0.06}, "refractive_indices_for_light_polarised": {"across c": 2.677, "along c": 2.654}}, "ground_state": {"method": "r²SCAN", "program": "our DFT code", "energy_above_hull_meV_per_atom": 1, "magnetic_order_without_4f_moments": "none"}, "notes_on_the_results": {"notes": ["The electrons' response keeps r²SCAN's own gap, which is about 2.0 eV on its k-mesh, though a mesh can miss the band edges. The cell is clamped, as above its acoustic resonances, so the part that a piezoelectric strain adds is left out.", "The product n³r is largest for about the same light and field as r.", "The ratio of n³r to the clamped permittivity along the field is largest for about the same light and field as r."]}, "run_times": {"this_property": ["Our DFT code, r²SCAN DFPT Raman tensors and χ⁽²⁾ with their ground state (24 atoms, 36 k-points, 288-point k-mesh for the field's response in a reduced basis): 60 min on 32 vCPUs (Intel Xeon).", "Our DFT code, r²SCAN DFPT Γ-point phonons, permittivity and Born charges with their ground state (24 atoms, 45 k-points, 288-point k-mesh for the field's response in a reduced basis): 32 min on 16 vCPUs (AMD EPYC).", "Together these used 41 vCPU-hours."]}}